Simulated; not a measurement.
{"formula": "Ba2AuAs", "space_group": "Fm-3m", "property": "effective masses", "method": {"name": "r²SCAN+rVV10 without spin–orbit coupling or phonons, as the bare bands' conductivity masses, averaged over each edge's carriers at 300 K", "program": "The DFT code and BoltzTraP2 26.3.1", "known_error": "In our tests against HSE06 with spin–orbit coupling, r²SCAN's mean masses were 8% off for the electrons of 12 semiconductors and 13% off for the holes of nine, which were mostly too light."}, "notes": ["The distance to the next band is the least at one k-point, among the states within 0.1 eV of the edge.", "Spin–orbit coupling on its heavy atoms can change the masses markedly.", "Coordinates of k are in the reciprocal axes of the conventional cell."], "caution": "The crystal's structure or ground state is in some doubt; see the notes after the results.", "values": {"electron_mass_mₑ": 0.17, "electron_density_of_states_mass_mₑ": 0.82, "effective_density_of_conduction_states_at_300_K_per_cm3": 1.9e+19, "conduction_bottom_at": "near k = (0.46, 0.01, 0)", "distance_to_the_next_conduction_band_eV": 0.82, "hole_mass_mₑ": 0.33, "hole_density_of_states_mass_mₑ": 1.6, "effective_density_of_valence_states_at_300_K_per_cm3": 5.1e+19, "valence_top_at": "L", "distance_to_the_next_valence_band_eV": 0.66}, "structure": {"cell": {"a": 7.918}, "sites": [["Ba", "8c", 0.25, 0.25, 0.25], ["Au", "4a", 0, 0, 0], ["As", "4b", 0.5, 0.5, 0.5]], "relaxed_in": "r²SCAN+rVV10", "starting_structure": "a calculated one from the Open Quantum Materials Database"}, "ground_state": {"method": "r²SCAN+rVV10", "program": "dft", "energy_above_hull_meV_per_atom": 16, "magnetic_order": "none"}, "notes_on_the_results": {"notes": ["The remaining notes are on the crystal's structure and ground state.", "At its size, the gap in r²SCAN+rVV10 is typically 20 to 40% too narrow, by our tests, and can be under half the real one."]}, "run_times": {"this_property": ["r²SCAN+rVV10 single point with band energies, 7 runs (4 atoms, 4×4×4 k-mesh): from 5 s (bands at 22 k-points) to 11 s (bands at 320 k-points) on 4 vCPUs (AMD EPYC), summing to 59 s.", "BoltzTraP2, band interpolation and Boltzmann transport (4 atoms, 2 bands, 575 irreducible k-points): 15 s on 4 vCPUs (AMD EPYC).", "Together these used 4.9 vCPU-minutes."]}}